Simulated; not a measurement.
{"formula": "SrAuSbSe3", "space_group": "P2_1/m", "property": "Mössbauer parameters", "of": {"nucleus": "197Au"}, "method": {"name": "r²SCAN+rVV10", "program": "dft", "known_error": "Those of linear gold(I) were 11 to 38% too small, and those of square-planar gold(III) up to 1.9 mm/s off, most of all where the measured one is near zero."}, "notes": ["Spin–orbit coupling is left out, which can move the gradients at and beside Au and Sb. In our tests it moved some heavy elements' by next to nothing, and Bi's in Bi₂Se₃ by over half."], "caution": "The crystal's structure or ground state is in some doubt; see the notes after the results.", "values": {"sites": {"Au": {"isomer_shift_mm_per_s": null, "quadrupole_splitting_mm_per_s": 3.26, "Vzz_1e21_V_per_m2": 30.2, "asymmetry": 0.3, "Vzz_axis": "at 90° to its shortest bond (to Se)"}}}, "structure": {"cell": {"a": 8.277, "b": 4.013, "c": 10.424, "beta": 118.37}, "sites": [["Sr", "2e", 0.2745, 0.25, 0.2517], ["Au", "2e", 0.1077, 0.25, 0.4987], ["Sb", "2e", 0.7431, 0.25, 0.1495], ["Se", "2e", 0.0658, 0.25, 0.903], ["Se", "2e", 0.5313, 0.25, 0.8651], ["Se", "2e", 0.6949, 0.25, 0.4983]], "relaxed_in": "r²SCAN+rVV10", "starting_structure": "a calculated one from the Alexandria database"}, "ground_state": {"method": "r²SCAN+rVV10", "program": "dft", "energy_above_hull_meV_per_atom": 64, "magnetic_order": "none"}, "notes_on_the_results": {"notes": ["The parameters are for atoms at rest. Velocities are for the γ ray of 77.3 keV. The splitting has the sign of eQVzz, for the ground level's tabulated quadrupole moment Q of +547 mb (Stone, IAEA, INDC(NDS)-0833, 2021).", "At Au the isomer shift comes out as +1.55 mm/s.", "By Löwdin's projections in the DFT code, Au's d orbitals hold 9.63 electrons, and dxy + dx²−y² − (dxz + dyz)/2 − dz² is −0.18, with z along the axis of Vzz. These counts move charge from anions to cations, so they compare only between sites with like neighbours, and to about 0.03 electron. A positive imbalance makes Vzz more positive, but uneven p orbitals, which aren't counted, often outweigh it.", "The isomer shift is against a source in Pt, from the density at the nucleus by a straight line that is fitted to the measured shifts of 12 sites. It misses those by nearly a fifth of their range, so the shift isn't given as a value.", "The remaining notes are on the crystal's structure and ground state.", "The crystal's relaxation moved far from the starting structure."]}, "run_times": {"this_property": ["r²SCAN+rVV10 single point with electric field gradients (12 atoms, 630 k-points): 45 s on 16 vCPUs (Intel Xeon).", "r²SCAN+rVV10 single point with electric field gradients on a coarser k-mesh as a check (12 atoms, 280 k-points): 1.7 min on 4 vCPUs (Intel Xeon).", "r²SCAN+rVV10 single point (12 atoms, 280 k-points): 26 s on 16 vCPUs (AMD EPYC).", "Together these used 26 vCPU-minutes."]}}